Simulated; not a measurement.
{"property": "formation energy and charge levels of a defect in a 2D semiconductor or insulator", "host": "monolayer MoSe₂ (2H)", "formula": "MoSe2", "defect": "an adatom of Cr", "symbol": "Cr_ad", "series": ["Adatoms on monolayer MoSe₂, with what is put in changing", "Monolayers with Cr as an adatom, with the host changing"], "method": "Plane-wave PAW DFT in our DFT code, on a free-standing monolayer that repeats only in its plane, with no symmetry and no vibrations. r²SCAN+rVV10 made 127 rough relaxations in a cell of 48 sites at one k-point, from different sites, remade bonds, random moves and net spins, and from the lowest neutral shapes among 120 relaxations in the learned potential PET-MAD and in another. r²SCAN+rVV10 relaxed the lowest few at each charge in the main cell of 108 sites at Γ, and HSE06, which has no dispersion here, relaxed the lowest few of those, and each charge's shape at the next. r²SCAN+rVV10 also tried HSE06's lowest. rev-vdW-DF2 relaxed only r²SCAN+rVV10's lowest, or failing that HSE06's. Each of these three functionals has its own lattice, which is held. Forces were brought under 0.025 eV/Å. The charges from −2 to +2 were tried. The screened hybrid is a single point on HSE06's structure. It is r²SCAN with a share of exact exchange that follows the sheet's calculated screening, from 6% at short range to 100% at long range. Spin–orbit coupling is only in the values that name it, which are single points with any moment along the normal. Each listed charge's lowest state in the main cell was tested by our DFT code's search for lower electronic states. A charged cell is corrected to a lone defect by our own form of the dielectric-slab correction (after Komsa and others, Phys. Rev. X 4, 031044), with r²SCAN+rVV10's static polarisabilities and the far atoms' potentials.", "lab_check_and_known_error": "This kind missed its lab check for levels, sites and ionisation energies, and passed it for the type of doping. The levels were measured by tunnelling in Mo and W dichalcogenides on substrates, while these sheets are free, and are themselves uncertain by 0.1 to 0.35 eV. With spin–orbit shifts added, HSE06's one-electron levels missed 21 measured depths by 0.30 eV on average (14% of the gap, against a mark of 10%), mostly by being shallower, and ordered 87% of clearly different pairs rightly. Its charge transition levels missed 12 by 0.29 eV (15%), the screened hybrid's by 0.27 (14%), and both ordered only 55% rightly. HSE06 had the measured type of doping in 24 of 26 cases, and the site, shape or spin in 10 of 14, some of them measured on thicker crystals, and two hosts' ionisation energies missed by 3% on average. Before doubtful measurements were set aside those were 25 of 29, 10 of 15 and, for three hosts, 6%. No formation energy was checked against a measurement. In r²SCAN+rVV10, and mostly in Mo and W dichalcogenides, a cell about twice as large moved formation energies and levels by 0.02 eV on average (under 1% of the mean energy or gap), though a shallow carrier's can move by 0.2. In that functional VASP repeated 49 formation energies to 0.02 eV on average (0.7% of their mean size), and 99 levels to under 0.01 eV (0.3% of the gap). In 59 cases from across this kind, a search with three times the starts found an HSE06 state that was over 0.1 eV lower (4% of a typical gap) at 10 of 195 charges, by up to 0.85 eV, though at none in a Mo or W dichalcogenide.", "definitions": "A defect counts as named while its guests stay near their sites and no other atom leaves its own by most of a bond. Other defects of the same atoms, such as swaps, weren't searched in full. Charge transition levels are thermodynamic, between the lowest shapes and spins found at each charge, and include the weakly screened energy of charging a sheet in vacuum. Of the band gaps, only the screened hybrid's and G₀W₀'s have that energy too, so a level just beyond another method's edge (a negative depth) can be inside a free sheet's gap. The screened hybrid's depths can be a few tenths of an eV too large, as its gap is mostly wider than G₀W₀'s and lacks spin–orbit coupling. A substrate or a dielectric would narrow the gap, and make donors and acceptors shallower. A carrier spreads over the cell if its mean weight on the outer half of the atoms is over 60% of that on all. A charge that is only such a carrier isn't counted, and a method that doesn't hold a charge has no value for its levels. A defect that is positive at mid-gap acts as a donor, and one that is negative as an acceptor, while a neutral one may still be a deep trap. There two charges are given where a level lies within 0.1 eV, and a neutral defect's spread carrier counts as given up. The screening length is 2π times the in-plane polarisability. One-electron levels are Kohn–Sham eigenvalues above that method's valence band, aligned by the far atoms with no charge correction. They're among the ten bands on either side of the last filled one, less those that spread over the cell. Without spin or spin–orbit coupling each holds two electrons. HSE06's solid reservoirs have r²SCAN+rVV10's cells, which are scaled to its own minimum unless they hold layers, chains or molecules. In a limit that is rich in one of the host's elements, the monolayer sets the other's, and no further compound is considered. A method in which the monolayer is unstable against its elements has no such limits. Heights count from the bent sheet, and nearest atoms are in Å from the defect's middle, with z along the normal. Moments are Hirshfeld's. A small v is a vacancy.", "notes": ["The functionals differ over magnetic metals, and HSE06 suits them least, so formation energies from metallic Cr are less sure, though the levels don't rest on that. In HSE06, r²SCAN+rVV10 and rev-vdW-DF2 that metal has 3.2, 2.4 and 0.7 μB, and a cohesion of 2.8, 3.7 and 4.3 eV an atom.", "At the charge +2, HSE06 didn't hold a further hole at the defect.", "At the charge -1, r²SCAN+rVV10 didn't hold a further electron at the defect.", "At the charge -2, r²SCAN+rVV10 didn't hold a further electron at the defect."], "host_values": {"lattice_constants_Å": {"HSE06": [3.281], "r²SCAN+rVV10": [3.304], "rev-vdW-DF2": [3.304]}, "bonds_in_HSE06_Å": {"Mo–Se": [2.51]}, "band_gap_eV": {"HSE06": 1.98, "screened hybrid": 2.44, "r²SCAN+rVV10": 1.57, "rev-vdW-DF2": 1.49, "r²SCAN+rVV10 with spin–orbit coupling": 1.46, "G₀W₀ from r²SCAN, on HSE06's structure": 2.18}, "valence_band_from_the_vacuum_eV": {"HSE06": -5.72, "screened hybrid": -5.99, "r²SCAN+rVV10": -5.58, "rev-vdW-DF2": -5.53, "r²SCAN+rVV10 with spin–orbit coupling": -5.48}, "static_screening_length_in_r²SCAN+rVV10_Å": 49.5, "carriers_trapped_by_the_perfect_sheet": {"about": "In the same cells and methods, the sheet with no defect was searched for a pair of holes or of electrons that traps itself, from joined atoms and broken bonds, and in HSE06 for a single carrier, from a few distortions. A positive depth means that they are lower trapped than in the band, and a negative one that the state is metastable. No barrier to trapping was calculated, and none of this was checked against a measurement.", "states": [{"carriers": "an electron", "structure_in_HSE06": "No bond is made or broken. The largest moment is 0.53 μB, on Mo.", "transition": "(0/-1)", "below_the_conduction_band_eV": {"HSE06": -0.29, "screened hybrid": -0.07}}]}, "formation_energy_eV_per_formula_unit": {"HSE06": -2.31, "r²SCAN+rVV10": -2.05, "rev-vdW-DF2": -1.85}}, "formation_energy_when_neutral_eV": {"from bcc Cr": {"HSE06": 2.17, "r²SCAN+rVV10": 2.59, "rev-vdW-DF2": 3.19}}, "energy_released_as_the_free_neutral_atom_joins_the_sheet_eV": {"HSE06": 0.63, "r²SCAN+rVV10": 1.16, "rev-vdW-DF2": 1.15}, "charge_with_the_Fermi_level_at_mid_gap": {"HSE06": "+1", "screened hybrid": "+1", "r²SCAN+rVV10": "+1 or 0", "rev-vdW-DF2": "+1 or 0"}, "charges_stable_within_the_gap": {"HSE06": [1, 0], "screened hybrid": [1, 0]}, "charge_transition_levels": [{"transition": "(+1/0)", "from_the_vacuum_eV": {"HSE06": -4.51, "screened hybrid": -4.65, "r²SCAN+rVV10": -4.7, "rev-vdW-DF2": -4.78, "r²SCAN+rVV10 with spin–orbit coupling": -4.7}, "above_the_valence_band_eV": {"HSE06": 1.21, "screened hybrid": 1.33, "r²SCAN+rVV10": 0.88, "rev-vdW-DF2": 0.75, "r²SCAN+rVV10 with spin–orbit coupling": 0.78}, "below_the_conduction_band_eV": {"HSE06": 0.76, "screened hybrid": 1.1, "r²SCAN+rVV10": 0.69, "rev-vdW-DF2": 0.74, "r²SCAN+rVV10 with spin–orbit coupling": 0.68}}], "agreement_of_the_methods": "HSE06, r²SCAN+rVV10 and rev-vdW-DF2 agree on the sign of the formation energy from the elements, and span 1.02 eV, or 32% of the largest. HSE06, screened hybrid, r²SCAN+rVV10 and rev-vdW-DF2 agree on its charge at mid-gap, though a level lies close to there. From the vacuum, the 4 functionals' (+1/0) levels span 0.27 eV, or 14% of HSE06's gap.", "states": [{"charge": 1, "method": "HSE06", "net_spin_μB": 5, "structure": "One Cr lies 1.69 Å beyond the sheet's outer plane of atoms, in line with a site of Mo along the normal, with 3 Se at 2.58 Å and 1 Mo at 3.30 Å.", "largest_moments_μB": ["Cr 4.58", "Mo 0.06", "Se 0.06", "Se 0.06", "Se 0.06"], "Bader_charges_e": ["Cr +0.82"], "one_electron_levels_in_the_gap_eV": {"HSE06": ["1.69: up, empty, 40% on Mo, 33% on Cr, 27% on Se"], "r²SCAN+rVV10 with spin–orbit coupling": ["1.16: empty", "1.39: empty"]}, "charge_correction_eV": 0.86, "nearest_atoms": ["Cr 0.00 0.00 3.37", "Se -1.70 -0.98 1.69", "Se 1.70 -0.98 1.69", "Se 0.00 1.96 1.69", "Mo 0.00 0.00 0.07"], "next_states_found": [{"higher_by_eV": {"HSE06": 0.16}, "net_spin_μB": 5, "structure": "One Cr lies 1.85 Å beyond the sheet's outer plane of atoms, in a hollow, with 3 Se at 2.66 Å."}]}, {"charge": 0, "method": "HSE06", "net_spin_μB": 6, "structure": "One Cr lies 1.81 Å beyond the sheet's outer plane of atoms, in line with a site of Mo along the normal, with 3 Se at 2.64 Å and 1 Mo at 3.44 Å.", "largest_moments_μB": ["Cr 4.88", "Mo 0.38", "Se 0.07", "Se 0.07", "Se 0.07", "Mo 0.06", "Mo 0.06"], "Bader_charges_e": ["Cr +0.57"], "one_electron_levels_in_the_gap_eV": {"HSE06": ["0.16 (×2): up, filled, 64% on Cr, 21% on Mo, 16% on Se", "1.42: up, filled, 43% on Mo, 29% on Cr, 27% on Se"], "r²SCAN+rVV10 with spin–orbit coupling": ["0.02: filled", "0.25: filled", "0.41 (×2): filled", "1.12: filled"]}, "nearest_atoms": ["Cr 0.00 0.00 3.49", "Se 0.00 1.94 1.70", "Se 1.68 -0.97 1.70", "Se -1.68 -0.97 1.70", "Mo 0.00 0.00 0.06"], "next_states_found": [{"higher_by_eV": {"HSE06": 0.08}, "net_spin_μB": 6, "structure": "One Cr lies 2.02 Å beyond the sheet's outer plane of atoms, in a hollow, with 3 Se at 2.75 Å."}, {"higher_by_eV": {"HSE06": 0.21}, "net_spin_μB": 4, "structure": "One Cr lies 1.56 Å beyond the sheet's outer plane of atoms, in line with a site of Mo along the normal, with 3 Se at 2.53 Å and 1 Mo at 3.15 Å. Its moments are opposed (a broken-symmetry state), so this isn't a true gap between multiplets."}]}], "lowest_neutral_shapes_of_the_search": [{"method": "r²SCAN+rVV10, roughly, in the small cell", "above_the_lowest_eV": 0.0, "net_spin_μB": 6, "structure": "One Cr lies 1.68 Å beyond the sheet's outer plane of atoms, in line with a site of Mo along the normal, with 3 Se at 2.56 Å and 1 Mo at 3.31 Å."}, {"method": "r²SCAN+rVV10, roughly, in the small cell", "above_the_lowest_eV": 0.13, "net_spin_μB": 6, "structure": "One Cr lies 1.84 Å beyond the sheet's outer plane of atoms, in a hollow, with 3 Se at 2.65 Å."}, {"method": "r²SCAN+rVV10, roughly, in the small cell", "above_the_lowest_eV": 0.29, "net_spin_μB": 4, "structure": "One Cr lies 1.43 Å beyond the sheet's outer plane of atoms, in line with a site of Mo along the normal, with 3 Se at 2.45 and 2.47 (×2) Å and 1 Mo at 3.03 Å."}, {"method": "r²SCAN+rVV10, roughly, in the small cell", "above_the_lowest_eV": 1.01, "net_spin_μB": 2, "structure": "One Se lies 1.35 Å outwards and 0.79 Å sideways from a site of Se, with 1 Cr at 2.20 Å and 1 Mo at 3.00 Å. From it, that site's other neighbours are 2 Mo at 4.03 Å. One Cr lies 0.94 Å sideways from a site of Se, with 3 Se at 2.20 and 2.54 (×2) Å and 4 Mo at 2.50 (×2), 3.10 and 3.30 Å."}], "run_times": ["r²SCAN+rVV10 single point in our DFT code (48 atoms): 16 s on 4 vCPUs (AMD EPYC).", "r²SCAN+rVV10 rough relaxations of the search, up to eight in turn, in our DFT code, 20 runs (49 atoms): 174 to 11,785 s each on 4 vCPUs (AMD EPYC, Intel Xeon).", "relaxations with a learned potential, and not DFT (49 atoms): 5 s on one shared H100.", "relaxations with the learned potential PET-MAD, and not DFT (49 atoms): 146 s on 16 vCPUs (AMD EPYC).", "r²SCAN+rVV10 single point in our DFT code, 4 runs (108 to 109 atoms): 37 to 190 s each on 16 vCPUs (AMD EPYC, Intel Xeon).", "r²SCAN+rVV10 relaxation in our DFT code, 19 runs (109 atoms): 99 to 533 s each on 16 vCPUs (AMD EPYC, Intel Xeon, Intel Xeon 6975P-C).", "HSE06 single point in our DFT code (108 atoms): 18 s on one H200.", "HSE06 relaxation in our DFT code, 7 runs (109 atoms): 15 to 21 s each on one H200.", "HSE06 search for a lower electronic state in our DFT code, 2 runs (109 atoms): 39 to 45 s each on one H200.", "r²SCAN+rVV10 search for a lower electronic state in our DFT code, 2 runs (109 atoms): 269 to 480 s each on 16 vCPUs (AMD EPYC, Intel Xeon).", "screened hybrid single point in our DFT code (108 atoms): 23 s on one H200.", "screened hybrid single point with a search for a lower electronic state in our DFT code, 2 runs (109 atoms): 81 to 91 s each on one H200.", "rev-vdW-DF2 single point in our DFT code (108 atoms): 30 s on 16 vCPUs (AMD EPYC).", "rev-vdW-DF2 relaxation with a search for a lower electronic state in our DFT code, 2 runs (109 atoms): 133 to 330 s each on 16 vCPUs (AMD EPYC, Intel Xeon).", "r²SCAN+rVV10 spin–orbit single point in our DFT code (108 atoms): 14 s on one H200.", "r²SCAN+rVV10 spin–orbit single point with a search for a lower electronic state in our DFT code, 2 runs (109 atoms): 34 to 38 s each on one H200.", "HSE06 search for a lower electronic state in our DFT code (109 atoms): 51 s on one H100."]}